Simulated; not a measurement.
{"material": "amorphous Be₁O₀.₆₁N₀.₂₆ on InGaSb₂", "family": "amorphous insulators on silicon, germanium and other cubic channels", "design": {"channel": "InGaSb2", "host": "Be", "guest": null, "share": 0.3, "nitrogen": 0.3}, "what": "one periodic stack of amorphous Be₁O₀.₆₁N₀.₂₆ and InGaSb₂(001), with two interfaces", "formula": "Be129Ga24In24N36O87Sb40", "method": "A stack is periodic, with two abrupt interfaces on InGaSb₂(001), and has no native oxide, interlayer, hydrogen or fixed charge. Both of the channel's faces end in Ga and In. The insulator has just enough extra anions to take the electrons of the faces' cut bonds. The channel is an unstrained, ordered cell of eight atoms, and not a random alloy. The insulator was melted and quenched between the faces by the learned potential PET-MAD, with every mass set to 25 u, under restraints that keep the channel whole, its back bonds free of anions, the anions apart and the film unpolarised. Then r²SCAN relaxed it for up to about eight steps at one k-point, with the channel's inner planes held, and lined up the two sides by the potentials at their atoms. The insulator's edges are medians over 6 cells of the glass alone, which PET-MAD quenched and r²SCAN relaxed. They are from PBE0 with 1/ε∞ of exact exchange, in one snapshot of PET-MAD's zero-point and 300 K vibrations. The channel's edges are HSE06's at r²SCAN's lattice, with the valence edge raised as spin–orbit coupling raises r²SCAN's. The code is our DFT code, but for the channel's lattice and spin–orbit shift and the glass's ε∞, which are VASP's.", "check_against_measurements": {"summary": "This method failed its check, against internal photoemission from one group on 12 channels and photoemission from seven groups on silicon. Between channels, a change in the insulator's conduction edge over the channel's valence edge was 0.68 eV off (root mean square), where 0.5 was allowed and predicting no change gives 0.70. A change of insulator was 0.69 eV off for electrons, against 0.64, and 0.87 for holes, against 0.92. Without silica, both were about twice as far off as predicting no change. Against internal photoemission, the conduction edges of insulators other than silica lay 0.5 eV too low on silicon, on average, and 0.5 eV too high on germanium. Barriers for holes were 0.7 eV too high on average, and Al₂O₃'s and HfO₂'s on silicon 0.9 to 2.3 eV too high. Nine of the alloy channels weren't compared, SiGe among them. The channel's gap, which the barrier for electrons subtracts, is unchecked, as are the density, the permittivity and the bonds.", "properties": {}}, "caveats": ["The potential feels no long-range field, and it sets where the ions near the interface end up, and so the interface's dipole. Melting eight pairs again in r²SCAN moved their mean barriers by up to 0.7 eV, and the standard errors leave that out.", "A stack has a gap if r²SCAN gives it over 0.3 eV at its one k-point. The others are averaged in, and the mean is unsound if they are the majority.", "By our own rule, a cell is partly crystallised if its cations' strongest Bragg peak is over half a perfect crystal's. Glassy ones have 0.15 to 0.4 of it, and some lie between.", "The hybrid's gaps of these glasses can miss those of real films by about 2 eV either way. Silica's is 9.9 eV against a measured 8.9 (Afanas'ev and Stesmans, 2000)."], "caution": "Some of these results are doubtful; see the notes after them.", "this_stack": {"electron_barrier_ev": 3.325, "hole_barrier_ev": 3.139, "r2scan_gap_at_one_k_point_ev": 0.922}, "mean_of_all_stacks": {"electron_barrier_ev": 3.756, "hole_barrier_ev": 2.709, "percent_with_a_gap": 90.0}, "partly_crystallised": false, "strongest_bragg_peak_of_the_cations": 0.154, "mean_atom_of_the_channel_faces": {"bonds_to_insulator_anions": 1.812, "bonds_to_insulator_cations": 0.188, "bonds_along_the_face": 0.0, "share_with_under_four_bonds": 0.188}, "largest_force_left_ev_angstrom": 0.064, "quench_ps": 14.7, "structure_from_learned_potential": {"lattice_angstrom": [[12.697, 0.0, 0.0], [0.0, 12.697, 0.0], [0.0, 0.0, 31.68]], "sites_fractional": [["Ga", 0.9397, 0.9652, 0.4968], ["In", 0.2525, 0.2174, 0.517], ["Ga", 0.9801, 0.4762, 0.5083], ["In", 0.2279, 0.7484, 0.5072], ["Ga", 0.5089, 0.9965, 0.4845], ["In", 0.7592, 0.3086, 0.4964], ["Ga", 0.493, 0.5549, 0.4965], ["In", 0.7403, 0.7503, 0.4861], ["Sb", 0.1209, 0.3612, 0.4604], ["Sb", 0.3793, 0.1322, 0.4517], ["Sb", 0.0997, 0.8752, 0.4536], ["Sb", 0.3576, 0.639, 0.4463], ["Sb", 0.5957, 0.3955, 0.4503], ["Sb", 0.8714, 0.1385, 0.4531], ["Sb", 0.6177, 0.8767, 0.4357], ["Sb", 0.8918, 0.617, 0.4509], ["Ga", 0.0031, 0.2509, 0.4034], ["In", 0.246, 0.9975, 0.4025], ["Ga", 0.9969, 0.7459, 0.4007], ["In", 0.2368, 0.4877, 0.4024], ["Ga", 0.501, 0.2546, 0.4006], ["In", 0.7601, 0.0129, 0.3973], ["Ga", 0.4914, 0.7446, 0.3965], ["In", 0.7498, 0.5006, 0.4013], ["Sb", 0.1164, 0.125, 0.3507], ["Sb", 0.3836, 0.375, 0.3507], ["Sb", 0.1164, 0.625, 0.3507], ["Sb", 0.3836, 0.875, 0.3507], ["Sb", 0.6164, 0.125, 0.3507], ["Sb", 0.8836, 0.375, 0.3507], ["Sb", 0.6164, 0.625, 0.3507], ["Sb", 0.8836, 0.875, 0.3507], ["Ga", 0.0, 0.0, 0.3006], ["In", 0.25, 0.25, 0.3006], ["Ga", 0.0, 0.5, 0.3006], ["In", 0.25, 0.75, 0.3006], ["Ga", 0.5, 0.0, 0.3006], ["In", 0.75, 0.25, 0.3006], ["Ga", 0.5, 0.5, 0.3006], ["In", 0.75, 0.75, 0.3006], ["Sb", 0.1164, 0.375, 0.2505], ["Sb", 0.3836, 0.125, 0.2505], ["Sb", 0.1164, 0.875, 0.2505], ["Sb", 0.3836, 0.625, 0.2505], ["Sb", 0.6164, 0.375, 0.2505], ["Sb", 0.8836, 0.125, 0.2505], ["Sb", 0.6164, 0.875, 0.2505], ["Sb", 0.8836, 0.625, 0.2505], ["Ga", 0.0, 0.25, 0.2004], ["In", 0.25, 0.0, 0.2004], ["Ga", 0.0, 0.75, 0.2004], ["In", 0.25, 0.5, 0.2004], ["Ga", 0.5, 0.25, 0.2004], ["In", 0.75, 0.0, 0.2004], ["Ga", 0.5, 0.75, 0.2004], ["In", 0.75, 0.5, 0.2004], ["Sb", 0.1164, 0.125, 0.1503], ["Sb", 0.3836, 0.375, 0.1503], ["Sb", 0.1164, 0.625, 0.1503], ["Sb", 0.3836, 0.875, 0.1503], ["Sb", 0.6164, 0.125, 0.1503], ["Sb", 0.8836, 0.375, 0.1503], ["Sb", 0.6164, 0.625, 0.1503], ["Sb", 0.8836, 0.875, 0.1503], ["Ga", 0.9948, 0.008, 0.1005], ["In", 0.2425, 0.2573, 0.0965], ["Ga", 0.0047, 0.4985, 0.0989], ["In", 0.2606, 0.7409, 0.1], ["Ga", 0.4981, 0.0055, 0.0993], ["In", 0.7483, 0.2506, 0.1029], ["Ga", 0.4958, 0.5076, 0.0999], ["In", 0.7537, 0.7483, 0.0977], ["Sb", 0.108, 0.3813, 0.0413], ["Sb", 0.378, 0.1262, 0.0461], ["Sb", 0.1248, 0.8796, 0.0561], ["Sb", 0.3965, 0.6335, 0.0444], ["Sb", 0.6362, 0.395, 0.0555], ["Sb", 0.8716, 0.1291, 0.0499], ["Sb", 0.622, 0.8853, 0.0515], ["Sb", 0.9092, 0.6356, 0.0483], ["Ga", 0.9444, 0.2758, 0.9964], ["In", 0.2814, 0.942, 0.0], ["Ga", 0.0508, 0.7454, 0.998], ["In", 0.2392, 0.5304, 0.9947], ["Ga", 0.5007, 0.2781, 0.0164], ["In", 0.749, 0.0, 0.9935], ["Ga", 0.5073, 0.7912, 0.9915], ["In", 0.7978, 0.492, 0.0004], ["Be", 0.9749, 0.6822, 0.6797], ["Be", 0.072, 0.1507, 0.8148], ["N", 0.5333, 0.769, 0.6697], ["O", 0.9903, 0.8555, 0.809], ["O", 0.4603, 0.4279, 0.8505], ["Be", 0.3441, 0.9826, 0.6193], ["Be", 0.6082, 0.6788, 0.8344], ["O", 0.6388, 0.2695, 0.7621], ["O", 0.0634, 0.6247, 0.7088], ["N", 0.5347, 0.0739, 0.7741], ["Be", 0.3264, 0.6886, 0.6999], ["O", 0.5259, 0.7385, 0.8618], ["Be", 0.7557, 0.5439, 0.8615], ["O", 0.538, 0.5347, 0.6375], ["O", 0.6112, 0.9841, 0.9452], ["N", 0.5899, 0.7605, 0.9447], ["Be", 0.5358, 0.4982, 0.5842], ["Be", 0.2823, 0.3645, 0.5935], ["O", 0.4337, 0.0729, 0.9196], ["O", 0.0743, 0.4138, 0.6904], ["N", 0.8086, 0.3062, 0.8847], ["O", 0.7564, 0.8204, 0.671], ["Be", 0.3997, 0.7608, 0.8662], ["N", 0.7243, 0.2722, 0.5593], ["N", 0.2518, 0.5356, 0.8557], ["Be", 0.9913, 0.3225, 0.6839], ["N", 0.8422, 0.303, 0.7908], ["Be", 0.5402, 0.5029, 0.8756], ["O", 0.8582, 0.639, 0.6816], ["O", 0.1681, 0.6742, 0.9768], ["Be", 0.2765, 0.4819, 0.7482], ["N", 0.3273, 0.7029, 0.9087], ["Be", 0.6193, 0.0565, 0.8161], ["O", 0.6148, 0.9387, 0.7191], ["Be", 0.3644, 0.4993, 0.8373], ["Be", 0.3476, 0.5402, 0.5851], ["Be", 0.5712, 0.938, 0.7689], ["O", 0.7236, 0.1216, 0.8125], ["Be", 0.5373, 0.8412, 0.7101], ["Be", 0.6679, 0.5668, 0.5371], ["N", 0.8584, 0.42, 0.531], ["Be", 0.0422, 0.4985, 0.7272], ["Be", 0.3224, 0.8772, 0.6725], ["Be", 0.4863, 0.9856, 0.9489], ["Be", 0.9081, 0.5361, 0.7983], ["Be", 0.0164, 0.7521, 0.9054], ["O", 0.2324, 0.2861, 0.666], ["Be", 0.8914, 0.2805, 0.9231], ["O", 0.8533, 0.8581, 0.5159], ["Be", 0.6057, 0.884, 0.5624], ["Be", 0.8734, 0.8333, 0.6488], ["N", 0.7603, 0.7511, 0.753], ["N", 0.5473, 0.126, 0.6824], ["Be", 0.6559, 0.7546, 0.5947], ["Be", 0.72, 0.2139, 0.8919], ["Be", 0.7685, 0.3806, 0.9238], ["Be", 0.239, 0.7801, 0.8047], ["Be", 0.8126, 0.5967, 0.639], ["O", 0.2081, 0.9016, 0.8155], ["N", 0.5295, 0.7819, 0.5809], ["N", 0.309, 0.477, 0.9378], ["O", 0.1543, 0.7897, 0.5789], ["Be", 0.9624, 0.0701, 0.9407], ["O", 0.6977, 0.6683, 0.6244], ["Be", 0.5904, 0.5427, 0.7977], ["Be", 0.4563, 0.5715, 0.7567], ["O", 0.2339, 0.5862, 0.5762], ["Be", 0.4364, 0.0062, 0.8722], ["Be", 0.753, 0.8749, 0.7657], ["O", 0.3054, 0.2577, 0.9452], ["Be", 0.014, 0.1375, 0.5526], ["Be", 0.8155, 0.9885, 0.8997], ["O", 0.1251, 0.7048, 0.8925], ["Be", 0.4991, 0.0651, 0.5709], ["Be", 0.1302, 0.3297, 0.6379], ["O", 0.8011, 0.156, 0.7338], ["O", 0.8878, 0.3126, 0.7101], ["Be", 0.9883, 0.5905, 0.5938], ["O", 0.2523, 0.9849, 0.5887], ["N", 0.8549, 0.3652, 0.9634], ["Be", 0.4703, 0.7968, 0.6273], ["Be", 0.1465, 0.4945, 0.5734], ["O", 0.0461, 0.1859, 0.8614], ["O", 0.3454, 0.003, 0.6745], ["O", 0.3532, 0.8473, 0.6267], ["O", 0.4503, 0.2838, 0.795], ["Be", 0.27, 0.1336, 0.8427], ["Be", 0.0964, 0.8784, 0.7891], ["Be", 0.8506, 0.3153, 0.5699], ["N", 0.1369, 0.7422, 0.7766], ["Be", 0.3602, 0.8811, 0.7451], ["O", 0.6648, 0.9164, 0.8011], ["Be", 0.1708, 0.1869, 0.7571], ["Be", 0.9796, 0.9737, 0.5941], ["N", 0.9274, 0.8552, 0.6031], ["O", 0.0525, 0.3592, 0.8192], ["Be", 0.4495, 0.4059, 0.7869], ["O", 0.4828, 0.338, 0.9636], ["O", 0.6843, 0.5893, 0.9748], ["O", 0.705, 0.9029, 0.887], ["Be", 0.2317, 0.4567, 0.8964], ["Be", 0.5207, 0.6752, 0.553], ["Be", 0.4429, 0.3056, 0.8435], ["O", 0.8937, 0.1166, 0.6236], ["Be", 0.0799, 0.0321, 0.7187], ["Be", 0.1684, 0.818, 0.7341], ["N", 0.1739, 0.112, 0.7125], ["Be", 0.4659, 0.2771, 0.5692], ["N", 0.8663, 0.9879, 0.9469], ["O", 0.8759, 0.988, 0.8545], ["Be", 0.6462, 0.3889, 0.7539], ["N", 0.0074, 0.8187, 0.95], ["Be", 0.6525, 0.6831, 0.7484], ["O", 0.9447, 0.48, 0.7568], ["Be", 0.0868, 0.3047, 0.86], ["O", 0.7768, 0.8033, 0.9572], ["N", 0.6783, 0.4944, 0.5747], ["O", 0.4236, 0.616, 0.7115], ["Be", 0.9357, 0.235, 0.6189], ["Be", 0.5231, 0.6335, 0.681], ["Be", 0.2604, 0.8631, 0.5821], ["N", 0.3478, 0.4488, 0.6246], ["Be", 0.4756, 0.4198, 0.6366], ["Be", 0.5695, 0.0633, 0.7244], ["O", 0.9643, 0.2465, 0.5664], ["N", 0.1392, 0.1598, 0.5571], ["N", 0.4527, 0.5657, 0.5552], ["O", 0.6042, 0.2301, 0.9067], ["O", 0.872, 0.5723, 0.5971], ["O", 0.6329, 0.5463, 0.8435], ["O", 0.3291, 0.9995, 0.7548], ["Be", 0.5381, 0.2115, 0.7768], ["Be", 0.6684, 0.8569, 0.9335], ["O", 0.9663, 0.0344, 0.6972], ["O", 0.7345, 0.7381, 0.8365], ["Be", 0.0964, 0.9096, 0.9371], ["Be", 0.252, 0.0203, 0.7968], ["N", 0.0561, 0.6661, 0.6278], ["Be", 0.1593, 0.0599, 0.5893], ["N", 0.0427, 0.2326, 0.6522], ["O", 0.047, 0.5474, 0.5534], ["Be", 0.1869, 0.3627, 0.7066], ["Be", 0.9285, 0.8818, 0.8485], ["Be", 0.5356, 0.6916, 0.9093], ["O", 0.6927, 0.2862, 0.6724], ["O", 0.4456, 0.0461, 0.6127], ["O", 0.2518, 0.6277, 0.6684], ["Be", 0.3047, 0.9283, 0.8464], ["Be", 0.2335, 0.5363, 0.8062], ["Be", 0.2024, 0.7355, 0.9338], ["O", 0.0689, 0.0242, 0.922], ["N", 0.3558, 0.0382, 0.8323], ["Be", 0.7291, 0.5327, 0.7017], ["Be", 0.852, 0.3982, 0.7505], ["O", 0.9161, 0.7832, 0.8778], ["N", 0.5554, 0.659, 0.7826], ["N", 0.3608, 0.5045, 0.7847], ["O", 0.4155, 0.2248, 0.8753], ["O", 0.5304, 0.1778, 0.5587], ["N", 0.5213, 0.9624, 0.5402], ["O", 0.2136, 0.8685, 0.939], ["Be", 0.8231, 0.3619, 0.8375], ["Be", 0.3513, 0.1688, 0.914], ["N", 0.1898, 0.1288, 0.8026], ["O", 0.9673, 0.0258, 0.5483], ["Be", 0.2795, 0.0481, 0.7128], ["Be", 0.5665, 0.2552, 0.6777], ["O", 0.0697, 0.0252, 0.6204], ["Be", 0.7867, 0.0757, 0.6266], ["Be", 0.6888, 0.853, 0.8435], ["O", 0.2293, 0.1479, 0.8909], ["Be", 0.5765, 0.3294, 0.9318], ["O", 0.2915, 0.4388, 0.7033], ["O", 0.1734, 0.31, 0.7512], ["Be", 0.4473, 0.8582, 0.5526], ["Be", 0.8118, 0.493, 0.5692], ["N", 0.5095, 0.5688, 0.9158], ["N", 0.6118, 0.6548, 0.5138], ["Be", 0.9983, 0.0968, 0.6505], ["N", 0.2875, 0.8107, 0.7135], ["Be", 0.3034, 0.517, 0.6644], ["O", 0.4771, 0.8494, 0.757], ["Be", 0.0884, 0.2736, 0.5727], ["O", 0.3795, 0.8866, 0.8804], ["Be", 0.1655, 0.6747, 0.5967], ["O", 0.921, 0.6591, 0.8004], ["Be", 0.4151, 0.05, 0.7881], ["Be", 0.1227, 0.6315, 0.7534], ["Be", 0.1521, 0.1934, 0.676], ["Be", 0.7014, 0.7022, 0.9576], ["O", 0.7431, 0.4905, 0.655], ["Be", 0.1087, 0.1116, 0.8926], ["Be", 0.8405, 0.0533, 0.712], ["Be", 0.6574, 0.5463, 0.6249], ["O", 0.1625, 0.3523, 0.8924], ["Be", 0.886, 0.8606, 0.9511], ["O", 0.5498, 0.4583, 0.7667], ["Be", 0.6509, 0.368, 0.5736], ["O", 0.9423, 0.8073, 0.6908], ["Be", 0.0117, 0.7377, 0.8], ["O", 0.6772, 0.0954, 0.6072], ["Be", 0.6497, 0.1796, 0.5734], ["O", 0.6455, 0.6285, 0.7031], ["Be", 0.3833, 0.5828, 0.9234], ["O", 0.7167, 0.8456, 0.5734], ["Be", 0.8241, 0.7448, 0.7071], ["O", 0.8252, 0.9419, 0.7353], ["N", 0.1532, 0.375, 0.59], ["O", 0.7835, 0.6133, 0.898], ["O", 0.3552, 0.7545, 0.8141], ["Be", 0.1313, 0.6304, 0.6673], ["O", 0.8314, 0.4854, 0.8312], ["O", 0.746, 0.0942, 0.8907], ["Be", 0.7798, 0.2494, 0.7028], ["O", 0.3343, 0.831, 0.5426], ["O", 0.4702, 0.3294, 0.671], ["Be", 0.6446, 0.0884, 0.6543], ["Be", 0.4506, 0.0711, 0.6592], ["Be", 0.9526, 0.9125, 0.7177], ["Be", 0.514, 0.1555, 0.8909], ["Be", 0.8103, 0.7123, 0.7962], ["Be", 0.6457, 0.0142, 0.8971], ["Be", 0.838, 0.8534, 0.5653], ["O", 0.3481, 0.2959, 0.5617], ["Be", 0.661, 0.7314, 0.6669], ["Be", 0.7306, 0.9265, 0.6959], ["O", 0.9626, 0.1952, 0.9446], ["Be", 0.3389, 0.8378, 0.926], ["Be", 0.039, 0.7858, 0.6041], ["Be", 0.2302, 0.6465, 0.8805], ["O", 0.532, 0.3691, 0.5898], ["Be", 0.4644, 0.7486, 0.7905], ["O", 0.8592, 0.3356, 0.6208], ["O", 0.7525, 0.0327, 0.6713], ["O", 0.5586, 0.0485, 0.8622], ["Be", 0.897, 0.2224, 0.7529], ["Be", 0.8161, 0.714, 0.8781], ["N", 0.4124, 0.8898, 0.9673], ["O", 0.741, 0.4529, 0.7382], ["N", 0.1568, 0.5136, 0.7656], ["Be", 0.3453, 0.3529, 0.6694], ["Be", 0.2183, 0.2619, 0.9135], ["Be", 0.9644, 0.286, 0.8029], ["Be", 0.7987, 0.0783, 0.8453], ["O", 0.999, 0.1844, 0.7769], ["O", 0.6542, 0.4219, 0.9274], ["Be", 0.3653, 0.3635, 0.9487], ["Be", 0.7436, 0.2139, 0.781], ["Be", 0.1224, 0.3922, 0.7814], ["Be", 0.6105, 0.5321, 0.9432], ["Be", 0.7675, 0.3697, 0.649], ["O", 0.0863, 0.9162, 0.7386]]}, "structure_after_r2scan": {"lattice_angstrom": [[12.697, 0.0, 0.0], [0.0, 12.697, 0.0], [0.0, 0.0, 31.68]], "sites_fractional": [["Ga", 0.9389, 0.9577, 0.4979], ["In", 0.2511, 0.2083, 0.5176], ["Ga", 0.9787, 0.4671, 0.5099], ["In", 0.2334, 0.7494, 0.5033], ["Ga", 0.5121, 0.9877, 0.4861], ["In", 0.7595, 0.2964, 0.4985], ["Ga", 0.4931, 0.544, 0.498], ["In", 0.7396, 0.7408, 0.4892], ["Sb", 0.1205, 0.3556, 0.4617], ["Sb", 0.3816, 0.1243, 0.4533], ["Sb", 0.0971, 0.871, 0.4533], ["Sb", 0.3619, 0.6329, 0.4465], ["Sb", 0.5966, 0.3872, 0.4521], ["Sb", 0.8736, 0.1333, 0.4544], ["Sb", 0.6222, 0.8694, 0.4372], ["Sb", 0.8923, 0.6116, 0.4526], ["Ga", 0.0028, 0.2488, 0.4035], ["In", 0.2447, 0.9953, 0.403], ["Ga", 0.9941, 0.7417, 0.4006], ["In", 0.2347, 0.4843, 0.4028], ["Ga", 0.4982, 0.2508, 0.4008], ["In", 0.7585, 0.0115, 0.3979], ["Ga", 0.4916, 0.7444, 0.3967], ["In", 0.7475, 0.4985, 0.4022], ["Sb", 0.1164, 0.125, 0.3507], ["Sb", 0.3836, 0.375, 0.3507], ["Sb", 0.1164, 0.625, 0.3507], ["Sb", 0.3836, 0.875, 0.3507], ["Sb", 0.6164, 0.125, 0.3507], ["Sb", 0.8836, 0.375, 0.3507], ["Sb", 0.6164, 0.625, 0.3507], ["Sb", 0.8836, 0.875, 0.3507], ["Ga", 0.0, 0.0, 0.3006], ["In", 0.25, 0.25, 0.3006], ["Ga", 0.0, 0.5, 0.3006], ["In", 0.25, 0.75, 0.3006], ["Ga", 0.5, 0.0, 0.3006], ["In", 0.75, 0.25, 0.3006], ["Ga", 0.5, 0.5, 0.3006], ["In", 0.75, 0.75, 0.3006], ["Sb", 0.1164, 0.375, 0.2505], ["Sb", 0.3836, 0.125, 0.2505], ["Sb", 0.1164, 0.875, 0.2505], ["Sb", 0.3836, 0.625, 0.2505], ["Sb", 0.6164, 0.375, 0.2505], ["Sb", 0.8836, 0.125, 0.2505], ["Sb", 0.6164, 0.875, 0.2505], ["Sb", 0.8836, 0.625, 0.2505], ["Ga", 0.0, 0.25, 0.2004], ["In", 0.25, 0.0, 0.2004], ["Ga", 0.0, 0.75, 0.2004], ["In", 0.25, 0.5, 0.2004], ["Ga", 0.5, 0.25, 0.2004], ["In", 0.75, 0.0, 0.2004], ["Ga", 0.5, 0.75, 0.2004], ["In", 0.75, 0.5, 0.2004], ["Sb", 0.1164, 0.125, 0.1503], ["Sb", 0.3836, 0.375, 0.1503], ["Sb", 0.1164, 0.625, 0.1503], ["Sb", 0.3836, 0.875, 0.1503], ["Sb", 0.6164, 0.125, 0.1503], ["Sb", 0.8836, 0.375, 0.1503], ["Sb", 0.6164, 0.625, 0.1503], ["Sb", 0.8836, 0.875, 0.1503], ["Ga", 0.9976, 0.0051, 0.1008], ["In", 0.2447, 0.254, 0.0966], ["Ga", 0.0069, 0.4948, 0.0993], ["In", 0.2618, 0.7397, 0.0996], ["Ga", 0.5003, 0.0025, 0.1002], ["In", 0.7515, 0.2465, 0.1029], ["Ga", 0.4993, 0.5047, 0.0999], ["In", 0.7565, 0.7453, 0.098], ["Sb", 0.1091, 0.3744, 0.0419], ["Sb", 0.3787, 0.1194, 0.0465], ["Sb", 0.1228, 0.8758, 0.0557], ["Sb", 0.3968, 0.6268, 0.0444], ["Sb", 0.6382, 0.3901, 0.0554], ["Sb", 0.8735, 0.1217, 0.0503], ["Sb", 0.6197, 0.8777, 0.0525], ["Sb", 0.9085, 0.6285, 0.0489], ["Ga", 0.9489, 0.2667, 0.9977], ["In", 0.2806, 0.9384, 0.0007], ["Ga", 0.0515, 0.7344, 0.9996], ["In", 0.2402, 0.5194, 0.9957], ["Ga", 0.5006, 0.2715, 0.018], ["In", 0.7509, 0.9865, 0.9949], ["Ga", 0.5024, 0.7786, 0.9936], ["In", 0.7989, 0.4821, 0.0008], ["Be", 0.9768, 0.6689, 0.6795], ["Be", 0.0721, 0.1365, 0.8161], ["N", 0.5335, 0.7555, 0.6714], ["O", 0.993, 0.8409, 0.8116], ["O", 0.4596, 0.4151, 0.8529], ["Be", 0.3454, 0.9679, 0.6205], ["Be", 0.6081, 0.6644, 0.836], ["O", 0.6394, 0.2541, 0.7646], ["O", 0.0639, 0.6112, 0.7098], ["N", 0.5362, 0.0592, 0.776], ["Be", 0.3274, 0.6752, 0.7011], ["O", 0.5278, 0.7248, 0.864], ["Be", 0.7561, 0.528, 0.8624], ["O", 0.5376, 0.5201, 0.6393], ["O", 0.6112, 0.9724, 0.9469], ["N", 0.5873, 0.7502, 0.9471], ["Be", 0.5366, 0.4845, 0.585], ["Be", 0.283, 0.3512, 0.5946], ["O", 0.4342, 0.061, 0.9216], ["O", 0.0748, 0.3994, 0.6926], ["N", 0.8097, 0.2932, 0.8865], ["O", 0.7566, 0.8054, 0.6727], ["Be", 0.402, 0.7484, 0.868], ["N", 0.7255, 0.2592, 0.5618], ["N", 0.2519, 0.5227, 0.8571], ["Be", 0.9921, 0.309, 0.6851], ["N", 0.8431, 0.2875, 0.7921], ["Be", 0.5386, 0.4911, 0.877], ["O", 0.8606, 0.6267, 0.6818], ["O", 0.1701, 0.6645, 0.9793], ["Be", 0.2769, 0.4683, 0.7493], ["N", 0.3289, 0.6911, 0.9109], ["Be", 0.6201, 0.0441, 0.8182], ["O", 0.6165, 0.9243, 0.7211], ["Be", 0.3638, 0.4847, 0.8382], ["Be", 0.3472, 0.5265, 0.5866], ["Be", 0.5729, 0.9244, 0.7706], ["O", 0.7252, 0.107, 0.8145], ["Be", 0.5378, 0.8287, 0.7116], ["Be", 0.668, 0.5528, 0.538], ["N", 0.858, 0.4082, 0.5329], ["Be", 0.0421, 0.4848, 0.7282], ["Be", 0.3222, 0.8634, 0.6739], ["Be", 0.4867, 0.9737, 0.9507], ["Be", 0.9085, 0.5216, 0.7992], ["Be", 0.0172, 0.7379, 0.9072], ["O", 0.233, 0.272, 0.6673], ["Be", 0.8932, 0.2673, 0.9245], ["O", 0.8557, 0.8484, 0.5173], ["Be", 0.6068, 0.8705, 0.5634], ["Be", 0.8736, 0.8187, 0.6501], ["N", 0.7618, 0.7354, 0.7545], ["N", 0.5488, 0.1114, 0.684], ["Be", 0.6558, 0.739, 0.595], ["Be", 0.7217, 0.2004, 0.8941], ["Be", 0.7722, 0.3692, 0.9257], ["Be", 0.2411, 0.766, 0.8057], ["Be", 0.812, 0.5836, 0.6403], ["O", 0.2106, 0.8874, 0.8168], ["N", 0.5294, 0.7704, 0.5825], ["N", 0.3089, 0.4647, 0.939], ["O", 0.1535, 0.7788, 0.581], ["Be", 0.963, 0.0578, 0.9424], ["O", 0.6963, 0.6542, 0.6257], ["Be", 0.5917, 0.5274, 0.7993], ["Be", 0.4568, 0.5578, 0.7583], ["O", 0.2335, 0.5719, 0.5786], ["Be", 0.4369, 0.9947, 0.874], ["Be", 0.7538, 0.8596, 0.7671], ["O", 0.3062, 0.2452, 0.947], ["Be", 0.0131, 0.1256, 0.5533], ["Be", 0.8167, 0.974, 0.9014], ["O", 0.1263, 0.691, 0.895], ["Be", 0.5003, 0.0515, 0.5725], ["Be", 0.1323, 0.3126, 0.6383], ["O", 0.8016, 0.1409, 0.735], ["O", 0.8888, 0.2974, 0.7116], ["Be", 0.9869, 0.5787, 0.5951], ["O", 0.2529, 0.973, 0.5904], ["N", 0.8596, 0.3553, 0.9648], ["Be", 0.4706, 0.7834, 0.6286], ["Be", 0.1463, 0.4811, 0.5745], ["O", 0.0468, 0.1719, 0.8628], ["O", 0.3468, 0.9891, 0.6763], ["O", 0.353, 0.8336, 0.6282], ["O", 0.4503, 0.2695, 0.7967], ["Be", 0.269, 0.1178, 0.8443], ["Be", 0.098, 0.864, 0.7909], ["Be", 0.8519, 0.3029, 0.5716], ["N", 0.1382, 0.7276, 0.7783], ["Be", 0.3608, 0.8681, 0.7464], ["O", 0.6655, 0.9003, 0.803], ["Be", 0.1715, 0.1725, 0.7585], ["Be", 0.9812, 0.9593, 0.5947], ["N", 0.9273, 0.8428, 0.6046], ["O", 0.0538, 0.3443, 0.8204], ["Be", 0.4488, 0.3905, 0.7864], ["O", 0.4829, 0.3282, 0.9651], ["O", 0.6838, 0.5807, 0.9773], ["O", 0.705, 0.889, 0.8893], ["Be", 0.2311, 0.4437, 0.8977], ["Be", 0.5202, 0.6637, 0.5546], ["Be", 0.4435, 0.2933, 0.8451], ["O", 0.8925, 0.1063, 0.6262], ["Be", 0.0809, 0.0178, 0.7201], ["Be", 0.1683, 0.8037, 0.7354], ["N", 0.1752, 0.0977, 0.7143], ["Be", 0.4659, 0.264, 0.5704], ["N", 0.8678, 0.9744, 0.9486], ["O", 0.8765, 0.973, 0.8565], ["Be", 0.6468, 0.3728, 0.7556], ["N", 0.0072, 0.8058, 0.9515], ["Be", 0.6537, 0.6677, 0.7498], ["O", 0.9451, 0.4653, 0.7581], ["Be", 0.0872, 0.291, 0.8614], ["O", 0.7745, 0.7935, 0.9614], ["N", 0.6766, 0.4807, 0.5762], ["O", 0.4244, 0.6024, 0.7136], ["Be", 0.9364, 0.2227, 0.6203], ["Be", 0.5229, 0.6189, 0.6824], ["Be", 0.2585, 0.8508, 0.583], ["N", 0.3479, 0.4343, 0.6263], ["Be", 0.4762, 0.4055, 0.6377], ["Be", 0.5714, 0.0492, 0.726], ["O", 0.9643, 0.2338, 0.568], ["N", 0.1386, 0.1473, 0.5578], ["N", 0.4527, 0.5532, 0.5569], ["O", 0.607, 0.2165, 0.9104], ["O", 0.8705, 0.5605, 0.5982], ["O", 0.6326, 0.5321, 0.8455], ["O", 0.3304, 0.9862, 0.7566], ["Be", 0.5379, 0.1967, 0.7783], ["Be", 0.6655, 0.847, 0.9357], ["O", 0.9676, 0.0204, 0.6986], ["O", 0.7364, 0.7232, 0.8384], ["Be", 0.097, 0.8967, 0.9385], ["Be", 0.2529, 0.006, 0.798], ["N", 0.0559, 0.6534, 0.6293], ["Be", 0.1592, 0.0471, 0.5898], ["N", 0.0439, 0.2187, 0.6536], ["O", 0.0466, 0.5356, 0.5554], ["Be", 0.1877, 0.3484, 0.7078], ["Be", 0.9296, 0.8668, 0.8507], ["Be", 0.536, 0.6791, 0.9115], ["O", 0.6936, 0.2716, 0.6735], ["O", 0.4479, 0.03, 0.6144], ["O", 0.2523, 0.6126, 0.6706], ["Be", 0.3076, 0.9135, 0.8475], ["Be", 0.2322, 0.5222, 0.8077], ["Be", 0.2034, 0.7239, 0.9356], ["O", 0.0697, 0.0118, 0.9239], ["N", 0.3568, 0.025, 0.8342], ["Be", 0.724, 0.5149, 0.703], ["Be", 0.853, 0.3834, 0.7516], ["O", 0.9159, 0.7686, 0.8802], ["N", 0.5564, 0.6444, 0.7846], ["N", 0.3613, 0.4894, 0.786], ["O", 0.4194, 0.2134, 0.8776], ["O", 0.531, 0.1646, 0.5607], ["N", 0.523, 0.9497, 0.5415], ["O", 0.2138, 0.8561, 0.9405], ["Be", 0.8241, 0.347, 0.8385], ["Be", 0.3529, 0.1575, 0.9154], ["N", 0.1901, 0.1138, 0.8042], ["O", 0.9663, 0.0141, 0.5501], ["Be", 0.2808, 0.0337, 0.7144], ["Be", 0.5671, 0.2405, 0.6785], ["O", 0.0695, 0.0125, 0.6211], ["Be", 0.7873, 0.061, 0.6279], ["Be", 0.6896, 0.8381, 0.8456], ["O", 0.2304, 0.1353, 0.8926], ["Be", 0.5793, 0.3176, 0.9346], ["O", 0.2924, 0.4242, 0.7048], ["O", 0.1754, 0.2956, 0.7526], ["Be", 0.4481, 0.8461, 0.5539], ["Be", 0.8102, 0.4807, 0.5707], ["N", 0.5115, 0.5557, 0.9181], ["N", 0.6129, 0.6449, 0.5167], ["Be", 0.9986, 0.084, 0.6513], ["N", 0.2878, 0.797, 0.7152], ["Be", 0.3032, 0.5023, 0.666], ["O", 0.4778, 0.8362, 0.7586], ["Be", 0.0883, 0.2616, 0.573], ["O", 0.382, 0.874, 0.8823], ["Be", 0.164, 0.662, 0.5964], ["O", 0.9229, 0.6442, 0.8026], ["Be", 0.4162, 0.0366, 0.7899], ["Be", 0.1233, 0.6176, 0.7543], ["Be", 0.1533, 0.179, 0.6775], ["Be", 0.6975, 0.6953, 0.9627], ["O", 0.7423, 0.4764, 0.6564], ["Be", 0.1095, 0.0988, 0.8942], ["Be", 0.8415, 0.0382, 0.7132], ["Be", 0.6564, 0.5323, 0.6262], ["O", 0.1618, 0.3389, 0.8943], ["Be", 0.8853, 0.8467, 0.9528], ["O", 0.5509, 0.4429, 0.7684], ["Be", 0.65, 0.3546, 0.5746], ["O", 0.944, 0.7941, 0.6919], ["Be", 0.0139, 0.7233, 0.8018], ["O", 0.6777, 0.0796, 0.6082], ["Be", 0.6505, 0.1656, 0.575], ["O", 0.6452, 0.6132, 0.7048], ["Be", 0.3848, 0.5697, 0.9248], ["O", 0.7178, 0.8293, 0.5736], ["Be", 0.8252, 0.7296, 0.7083], ["O", 0.8261, 0.9267, 0.7368], ["N", 0.1535, 0.3614, 0.5913], ["O", 0.7884, 0.5947, 0.8989], ["O", 0.3576, 0.7418, 0.8159], ["Be", 0.1322, 0.6156, 0.6682], ["O", 0.8305, 0.4705, 0.8315], ["O", 0.7478, 0.0806, 0.8928], ["Be", 0.7814, 0.2338, 0.7035], ["O", 0.3344, 0.8203, 0.5442], ["O", 0.4707, 0.3153, 0.6727], ["Be", 0.6452, 0.0731, 0.6554], ["Be", 0.4519, 0.0568, 0.6606], ["Be", 0.9541, 0.8981, 0.7187], ["Be", 0.5163, 0.1435, 0.8934], ["Be", 0.8119, 0.6974, 0.7978], ["Be", 0.6468, 0.0015, 0.8989], ["Be", 0.8394, 0.8413, 0.5663], ["O", 0.348, 0.2819, 0.5633], ["Be", 0.661, 0.7175, 0.6678], ["Be", 0.7312, 0.9113, 0.6973], ["O", 0.9637, 0.1826, 0.9467], ["Be", 0.3392, 0.8266, 0.9277], ["Be", 0.039, 0.7736, 0.6055], ["Be", 0.2314, 0.6331, 0.8825], ["O", 0.5315, 0.3557, 0.5912], ["Be", 0.4658, 0.7352, 0.7912], ["O", 0.861, 0.324, 0.6225], ["O", 0.753, 0.0169, 0.6725], ["O", 0.5599, 0.0363, 0.8642], ["Be", 0.8978, 0.207, 0.7541], ["Be", 0.8184, 0.6958, 0.8789], ["N", 0.4108, 0.8802, 0.9695], ["O", 0.7407, 0.4368, 0.7395], ["N", 0.1569, 0.4996, 0.7671], ["Be", 0.3459, 0.3389, 0.6703], ["Be", 0.2184, 0.2491, 0.9155], ["Be", 0.9655, 0.2717, 0.8039], ["Be", 0.801, 0.0646, 0.8473], ["O", 0.9996, 0.1695, 0.7782], ["O", 0.6585, 0.4088, 0.9319], ["Be", 0.3655, 0.3517, 0.9499], ["Be", 0.7447, 0.1985, 0.7826], ["Be", 0.1227, 0.3779, 0.7823], ["Be", 0.6134, 0.5204, 0.9452], ["Be", 0.7679, 0.3558, 0.6501], ["O", 0.0864, 0.9025, 0.7408]]}, "definitions": "The barrier for holes is the channel's valence edge less the insulator's, and that for electrons is the insulator's conduction edge less the channel's. By our own rule, the glass's valence edge passes over one filled level for every 20 anions, which in oxides usually puts it 0.2 to 0.7 eV under the highest, and with nitrogen can put it further. Its conduction edge passes over up to as many empty levels that are spread over fewer than ten atoms.", "notes_on_the_results": {"caveats": ["The channel has next to no gap in this calculation, and any that the real one has would lower the barrier for electrons."]}, "run_times": ["r²SCAN and HSE06 on the channel's crystal in our DFT code (8 atoms): 296 s on 16 vCPUs (Intel Xeon).", "melt, quench and vibrations of the glass with PET-MAD, 6 runs (161 atoms): 1,662 to 3,516 s each on 4 vCPUs (AMD EPYC, Intel Xeon).", "r²SCAN relaxation of the glass in our DFT code, 6 runs (161 atoms): 75 to 212 s each on 16 vCPUs (AMD EPYC).", "levels of the glass in our DFT code, once with HSE06 and twice with dielectric-dependent PBE0, 6 runs (161 atoms): 147 to 275 s each on 16 vCPUs (AMD EPYC).", "melt and quench of the insulator on the channel with PET-MAD, 10 runs (340 atoms): 955 to 3,352 s each on 16 vCPUs (AMD EPYC, Intel Xeon).", "r²SCAN relaxation of the stack in our DFT code, 10 runs (340 atoms): 241 to 837 s each on 16 vCPUs (AMD EPYC, Intel Xeon)."]}